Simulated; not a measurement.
{"formula": "Mg5In2", "space_group": "Ibam", "property": "barrier to an atom's migration", "of": {"atom": "Mg", "mechanism": "interstitial", "path": "the easiest"}, "method": {"name": "r²SCAN in a supercell, on paths from nudged elastic bands in the learned potential PET-MAD", "program": "The DFT code, with UPET 0.3.1 and ASE 3.30 for the paths", "known_error": "For self-interstitials in our tests, plain r²SCAN was within 0.06 eV of the measured barrier in four pure metals, and 0.8 eV above it in platinum."}, "notes": ["The barrier is the least energy, above the lowest form of one isolated interstitial, at which the hops that were found join into an endless path. The energy to make the interstitial, its binding to other defects, and zero-point motion are left out.", "The supercell has 56 atoms and repeats every 9.6 Å, with the crystal's lattice held. The interstitial is neutral, since the crystal is a metal.", "The potential's own figures, the hops' lengths and the size corrections come from structures that the learned potential PET-MAD relaxed and DFT didn't. The potential was trained on r²SCAN.", "Each energy has its own size correction, for the strain between the defect and its periodic copies, which the potential finds in a cell of 224 atoms.", "The search follows a limited number of forms and hops, and can miss a lower path.", "Fixed settings of the search for hops, unless a run says otherwise: BFGS relaxes the defect's forms to 0.015 eV/Å or for 150 steps, whichever comes first. Each hop is first relaxed halfway along, in up to 5 of the roomiest ways past the atoms in between. Only hops that may bear on a barrier, and a few more, get a band, by one of those ways. Another way gets one only if its middle lies below that band's top, so a lower way can be missed. A band starts with 5 to 9 images between its ends, and has springs of 1 eV/Å² and the improved tangent. FIRE moves it to 0.3 eV/Å or for 25 steps, and then, with its top image climbing and looser limits for the others, to 0.04 eV/Å or for 80 steps. A band that passes a resting place is split there. A top image that hasn't settled is then moved on its own, by BFGS. A hop is given up if its ends relax to other places, if over 0.12 eV/Å is left on its top image, or if an atom jumps over 2.2 Å between images. In a larger cell BFGS relaxes each form and saddle to 0.01 eV/Å or for 110 steps, with a saddle kept from moving along its unstable mode, or along its band if none is found. It counts as lost there if its fastest atom's distance to one of its 4 nearest neighbours changes by over 0.3 Å. Any band still running 120 minutes into the search is stopped, and so is any relaxation at 180 minutes.", "Fixed settings of the denser bands in PET-MAD: up to 12 hops that still have no saddle, and may decide the easiest path or the barrier that was asked for, get such bands from two starts, and keep the lower. Those have 7 to 35 images between their ends, whatever number the run has set, and springs of 5 eV/Å². FIRE moves them whole for up to 250 steps, and only then do their top images climb, by BFGS. They are given up 220 minutes into the search, and in this potential the search's other two limits on time are 180 minutes longer than usual.", "Fixed settings of DFT's correction of a hop: it takes up to 10 quasi-Newton steps, which start from the potential's force constants and move no atom over 0.2 Å. They end once the next is predicted to change the energy by under 0.02 eV, or 0.06 after the last that is allowed, and that change is added. A saddle whose first forces reach 0.15 eV/Å (rms) is also tested by a step off it, if any step is left."], "structure": {"cell": {"a": 7.311, "b": 14.091, "c": 6.216}, "sites": [["Mg", "4a", 0, 0, 0.25], ["Mg", "8g", 0, 0.2327, 0.25], ["Mg", "8j", 0.1642, 0.4115, 0], ["In", "8j", 0.2326, 0.622, 0]], "relaxed_in": "r²SCAN", "starting_structure": "a calculated one from the Materials Project"}, "values": {"barrier_eV": 0.12, "path_crosses_the_crystal": "along c", "hops_calculated_in_DFT": [{"between": "form A and form A", "atoms_move_by_Å": [2.31, 2.3], "saddle_above_the_lowest_form_eV": 0.12}], "neighbours_of_the_atom_that_moves_farthest": {"at_the_limiting_saddle": "4 In at 2.78 to 3.14 Å and 5 Mg at 2.86 to 3.24 Å", "nearest_other_atom_there": "Mg at 3.41 Å", "nearest_In_there_had_they_not_moved": "2.59 to 3.33 Å", "nearest_In_when_it_is_on_its_lattice_site": "4 at 2.94 to 3.18 Å"}, "size_correction_in_the_barrier_eV": 0.01, "by_the_learned_potential_alone": {"barrier_eV": 0.2, "energies_along_the_limiting_hop_without_size_correction_eV": [0.0, 0.04, 0.12, 0.19, 0.2, 0.19, 0.1, 0.05, 0.0], "limiting_hop_bows_by_Å": 0.2}}, "ground_state": {"method": "r²SCAN", "program": "dft", "energy_above_hull_meV_per_atom": 0, "magnetic_order": "none"}, "notes_on_the_results": {"notes": ["As the potential relaxes it, without DFT, the interstitial can rest in several forms. Form A is at (0.50, 0.00, 0.25), with 4 Mg at 2.83 Å and 4 In at 2.88 to 2.91 Å. Form B, which is 0.58 eV higher, is spread out, with 3 Mg atoms off their sites in place of 2, whose sites span 3.11 Å.", "On the potential's interstitial and saddle, r²SCAN found forces of 0.07 eV/Å (rms). Relaxing them in r²SCAN moved atoms by up to 0.13 Å. That took 1 step for the interstitial and 1 step for the saddle.", "Of 24 candidate hops, the potential has a finished band for 9. The search dropped 1 of the 24 beforehand, for lying over about 5 eV halfway or for sliding to another resting place. With no correction for the cell's size, it has the limiting hop's top at 0.20 eV. The lowest hops that this calculation left to the potential are one from form A to form A, of 3.05 Å along c, with its top at 0.54 eV; one from form B to form B, in which 4 atoms move together, by 1.08, 1.07, 1.01 and 0.96 Å, at 0.57 eV; one from form A to form B, in which 3 atoms move together, by 4.22, 1.91 and 0.96 Å, at 0.57 eV. Those with no finished band include one from form A to form B, in which 4 atoms move, by 2.31, 2.12, 1.01 and 0.96 Å, whose roughly relaxed middle lies at 0.36 eV (though its saddle is probably over 0.52).", "By the potential alone, on structures that it relaxed and with its size corrections, joining hops into one network in the ac plane takes 0.38 eV more than its own easiest path. The network's highest saddle has no such correction, and can be 0.2 eV off, or more if it was lost in the larger cell by sliding towards a lower way.", "Joining hops into one network in all three directions takes 0.72 eV without a size correction, by a calculation that rests partly on structures which only the potential relaxed.", "In the supercell the potential has 0.20 eV for the saddle that limits its own easiest path, and on the same structures, with no atom moved, a second potential, PET-OMat, has 0.18 eV."]}, "run_times": {"this_property": ["The learned potential PET-MAD, relaxations and nudged elastic bands for an interstitial's hops, then single points of the smaller cell in PET-OMat (57 atoms, at least 9 paths, minima and saddles relaxed again with 225 atoms): 22 min on 16 vCPUs (AMD EPYC).", "The learned potential PET-MAD, finite-difference Hessian to precondition DFT's steps, 2 runs (57 atoms): 30 to 49 s each on 4 vCPUs.", "r²SCAN single point, 4 runs (57 atoms, 48 k-points): 41 to 81 s each on 16 vCPUs (AMD EPYC), summing to 4.1 min.", "Together these used 7.1 vCPU-hours."]}}